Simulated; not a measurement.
{"formula": "AgAuTe4", "space_group": "P2/c", "property": "the optical frequencies, with the atoms that move in each", "method": {"name": "lattice dynamics at Γ, starting from the crystal as relaxed in r²SCANh", "program": "our DFT code", "as_run": ["Our DFT code calculated the vibrations at Γ by perturbation theory in r²SCANh, for the relaxed crystal. The force constants come from a coarser k-mesh than usual, on which soft polar vibrations come out too soft."], "in_general": "The harmonic frequencies at the zone centre of the primitive cell are calculated in the ground state's own method and magnetic order, for a metal or an insulator. They leave out the longitudinal shift, anharmonicity and the rest of the zone, so they can't show that a crystal is stable. Against 15 or more crystals' measurements, r²SCAN's and HSE06's highest frequency was typically 2 or 3% off, more if soft. Our DFT code gives the force constants, or VASP the forces on displaced atoms, from which our own scripts take them. The scripts impose the crystal's symmetry and the acoustic sum rule, and find the modes."}, "caution": "Some of these results are doubtful; see the notes after them.", "values": {"lowest_optical_vibration_at_Γ_in_cm⁻¹": null, "highest_vibration_at_Γ_without_the_longitudinal_shift_in_cm⁻¹": null}, "structure": {"cell": {"a": 9.001, "b": 4.648, "c": 10.195, "beta": 123.81}, "sites": [["Ag", "2e", 0, 0.0378, 0.25], ["Au", "2b", 0.5, 0.5, 0], ["Te", "4g", 0.2088, 0.4614, 0.2061], ["Te", "4g", 0.305, 0.1161, 0.0417]], "relaxed_in": "r²SCANh", "starting_structure": "a measured one from the Crystallography Open Database"}, "notes_on_the_results": {"notes": ["Our DFT code calculated the vibrations at Γ by perturbation theory in r²SCANh, for the relaxed crystal. The force constants come from a coarser k-mesh than usual, on which soft polar vibrations come out too soft.", "This tool's values are printed only as calculated, and are too unsure to count as results. It has a soft vibration that may be polar, which may need a finer k-mesh than is used for a cell of this size.", "Optical vibrations at Γ in cm⁻¹, each with the element that has the largest share of its kinetic energy: 42 (86% Te), 44 (79% Ag), 48 (46% Te), 48 (83% Ag), 50 (47% Te), 53 (41% Au), 53 (50% Ag), 59 (100% Te), 61 (71% Te), 64 (60% Te), 69 (64% Au), 73 (38% Te), 75 (55% Te), 89 (84% Te), 89 (85% Te), 99 (81% Te), 102 (97% Te), 102 (67% Te), 117 (89% Te), 119 (99% Te), 123 (98% Te), 134 (100% Te), 135 (88% Te), 137 (50% Ag), 145 (67% Te), 160 (66% Te), 162 (99% Te), 162 (89% Te), 167 (56% Te), 167 (100% Te), 170 (85% Te), 177 (52% Te), 178 (53% Au).", "Each element's frequency in cm⁻¹, if one of its atoms moved in every primitive cell, all in step, with the other atoms held, as a root mean square over sites and directions: Ag 80, Au 112 and Te 116. The root mean square of all the frequencies at Γ, with the three acoustic ones as zero, is 110 cm⁻¹."]}, "run_times": {"this_calculation": ["Our DFT code, r²SCANh DFPT Γ-point phonons with their ground state (12 atoms, 12 k-points): 20 min on 16 vCPUs (AMD EPYC)."]}}